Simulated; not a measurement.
{"formula": "Ba3CdRu2O9", "space_group": "P6_3/mmc", "property": "Mössbauer parameters", "of": {"nucleus": "99Ru"}, "method": {"name": "r²SCAN", "program": "dft", "known_error": "In our tests its isomer shifts missed 11 measured ones by 0.06 mm/s on average, of a range of 1.9."}, "notes": ["The parameters are for atoms at rest. Velocities are for the γ ray of 89.4 keV. The coupling is eQVzz, for the excited level's tabulated quadrupole moment Q of +231 mb (Stone, IAEA, INDC(NDS)-0833, 2021).", "The hyperfine field rests on the calculated magnetic order, leaves out its orbital and dipolar parts, which can be as large, and isn't given as a value. In our tests on two oxides, with parallel spins, it was 0.9 and 2.9 times the measured one.", "The isomer shift is against Ru metal, from the density at the nucleus by a straight line that is fitted to the measured shifts of 11 sites. Four of those are complex ions, which we calculated in salts of our own choice. We haven't compared this nucleus's calculated couplings with measured ones.", "The gradients are those of the magnetic state, whose order, uneven filling of the orbitals or slight distortion can give a site a gradient or an asymmetry that the structure's symmetry forbids.", "The gradient at Ru depends on how its open d shell is filled, which spin–orbit coupling, left out here, can change. In our tests on four salts of Fe with nearly degenerate d orbitals, the splittings were mostly 1.6 to 3 times too large.", "The remaining notes are on the crystal's structure and ground state.", "r²SCAN can choose the wrong magnetic order, or give one to a crystal that really has none."], "caution": "The crystal's structure or ground state is in some doubt; see the notes after the results.", "values": {"sites": {"Ru": {"isomer_shift_mm_per_s": 0.06, "quadrupole_coupling_mm_per_s": -0.01, "Vzz_1e21_V_per_m2": -0.081, "asymmetry": 0, "Vzz_axis": "along c", "contact_hyperfine_field_T": null}}}, "structure": {"cell": {"a": 5.887, "c": 14.551}, "sites": [["Ba", "2b", 0, 0, 0.25], ["Ba", "4f", "1/3", "2/3", 0.0928], ["Cd", "2a", 0, 0, 0], ["Ru", "4f", "1/3", "2/3", 0.6582], ["O", "6h", 0.5159, 0.0318, 0.25], ["O", "12k", 0.1766, 0.3532, 0.5894]], "relaxed_in": "r²SCAN", "starting_structure": "a guess, made by putting other elements into another crystal's structure, and relaxing or resizing it with learned potentials"}, "ground_state": {"method": "r²SCAN", "program": "dft", "energy_above_hull_meV_per_atom": 0, "magnetic_order": "antiferromagnetic"}, "notes_on_the_results": {"notes": ["At Ru the calculation gives a contact hyperfine field of size 47.9 T.", "By Löwdin's projections, Ru's d orbitals hold 6.02 electrons, and dxy + dx²−y² − (dxz + dyz)/2 − dz² is 0.00, with z along the axis of Vzz. These counts move charge from anions to cations, so they compare only between sites with like neighbours, and to about 0.03 electron. A positive imbalance makes Vzz more positive, but uneven p orbitals, which aren't counted, often outweigh it.", "The remaining notes are on the crystal's structure and ground state.", "Without a U, the gap in r²SCAN of a compound with moments on an open d shell can be several times too narrow.", "The ground state leaves out spin–orbit coupling, which is strong on Ru, and can change or remove the moments, and with them the order and any gap."]}, "run_times": {"this_property": ["r²SCAN single point with electric field gradients (30 atoms, 147 k-points, spin-polarised): 61 s on 16 vCPUs (Intel Xeon).", "r²SCAN single point (30 atoms, 147 k-points, spin-polarised): 26 s on 16 vCPUs (AMD EPYC).", "Together these used 23 vCPU-minutes."]}}